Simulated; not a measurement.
{"formula": "V4O7", "space_group": "P-1", "property": "sound speeds, the Debye temperature, and rough estimates of the thermal conductivity", "method": {"name": "Christoffel's equation for sound, starting from the crystal as relaxed in AM05", "program": "VASP 6.6.1", "in_general": "The elastic constants, from strained cells in the ground state's own method, give the speeds and the Debye temperature. Cahill's model gives the conductivity of a glass, and Slack's formula a rough one for the crystal, with no scattering calculated and the anharmonicity guessed from Poisson's ratio. In our test on 51 measured crystals, with r²SCAN's elastic constants, Slack's was typically off by a factor of 2.6, either way. The ground state's own program gives the stresses. Our own scripts fit the elastic constants to them, and apply the published formulas.", "caveats": ["The ground state's runs didn't search the filling of the open d or f shell, so a state of lower energy, perhaps with a gap, may have been missed."]}, "values": {"longitudinal_sound_speed_of_a_polycrystal_in_km/s": null, "shear_sound_speed_of_a_polycrystal_in_km/s": null, "Debye_mean_of_the_sound_speeds_in_km/s": null, "highest_sound_speed_in_any_direction_in_km/s": null, "lowest_sound_speed_in_any_direction_in_km/s": null, "acoustic_impedance_of_a_polycrystal_in_MRayl": null, "Debye_temperature_from_the_elastic_constants_in_K": null, "least_lattice_thermal_conductivity_at_300_K_by_Cahill's_model_in_W/(m_K)": null, "lattice_thermal_conductivity_at_300_K_by_Slack's_formula_in_W/(m_K)": null}, "structure": {"cell": {"a": 5.38, "b": 6.646, "c": 7.052, "alpha": 63.93, "beta": 69.08, "gamma": 73.37}, "sites": [["V", "2i", 0.1338, 0.0885, 0.2936], ["V", "2i", 0.1976, 0.1005, 0.7704], ["V", "2i", 0.2508, 0.6587, 0.5801], ["V", "2i", 0.3122, 0.6259, 0.0682], ["O", "2i", 0.0223, 0.1745, 0.0219], ["O", "2i", 0.0945, 0.3976, 0.255], ["O", "2i", 0.17, 0.771, 0.2989], ["O", "2i", 0.2422, 0.9632, 0.5616], ["O", "2i", 0.3509, 0.3411, 0.5954], ["O", "2i", 0.3908, 0.5416, 0.8297], ["O", "2i", 0.4736, 0.898, 0.8697]], "relaxed_in": "AM05", "starting_structure": "a measured one from the Crystallography Open Database"}, "notes_on_the_results": {"notes": ["Sound, from the elastic constants by VASP's AM05: not settled, since a strained cell's calculation failed."]}, "run_times": {"this_calculation": ["The learned potential PET-OMat, finite-difference Hessian to precondition DFT's relaxation, 6 runs (22 atoms): 11 to 14 s each on 4 vCPUs (Intel Xeon), summing to 77 s.", "VASP, AM05 relaxation in a fixed cell for the elastic constants, 2 runs (22 atoms, 640 k-points, spin-polarised, 8 steps): 4.0 to 4.1 h each on 32 vCPUs (Intel Xeon).", "VASP, AM05 relaxation in a fixed cell for the elastic constants, unfinished (22 atoms, 640 k-points, spin-polarised): 5.0 h on 32 vCPUs (AMD EPYC).", "Together these used 420 vCPU-hours."]}}